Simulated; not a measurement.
{"formula": "HfTiAu4", "space_group": "P4/mmm", "property": "magnetocrystalline anisotropy and orbital moments", "method": {"name": "r²SCAN with spin–orbit coupling, in the projected form, by second variation, summed by tetrahedra", "program": "dft", "known_error": "On 20 ferromagnetic metals in our tests, given their measured structures and orders, it had the measured easy direction for 16 and the anisotropy constant within a factor of two for 10, but another order can reverse its sign. r²SCAN has no unique form for spins that can tilt. On 60 random magnets with small cells, in the DFT code but with smearing, older PAW data and coarser k-meshes, the spin–orbit part in its multicollinear form, which we trust less, differed from the projected form's by a median of 21%, and had the other sign for 6. In the projected form, second variation came within 10% of self-consistent runs for 56 of the 58 of those that had both."}, "notes": ["With so heavy an element, second variation can be a third off a self-consistent result.", "The anisotropy is for 0 K, and includes the dipolar energy. We haven't tested the orbital moments against measurements.", "An element's sites are numbered as they come in the structure.", "The remaining notes are on the crystal's structure and ground state.", "r²SCAN can give a metal moments that are too large, or that the real one lacks, and can choose the wrong order."], "caution": "The crystal's structure or ground state is in some doubt; see the notes after the results.", "structure": {"cell": {"a": 3.506, "c": 8.623}, "sites": [["Hf", "1a", 0, 0, 0], ["Ti", "1d", 0.5, 0.5, 0.5], ["Au", "2g", 0, 0, 0.3377], ["Au", "2h", 0.5, 0.5, 0.1698]], "relaxed_in": "r²SCAN", "starting_structure": "a calculated one from the Alexandria database"}, "values": {"anisotropy_constant_MJ_per_m3": 0.52, "anisotropy_energy_meV_per_magnetic_atom": 0.35, "easy_axis": "c", "direction_is_clear_of_the_k_point_error": true, "spin_magnetisation_T": 0.07, "orbital_moments_μB": {"spins along c": {"Hf": 0.002, "Ti": 0.062, "Au1": 0.002, "Au2": 0.001}, "spins along a": {"Hf": -0.005, "Ti": 0.01, "Au1": 0.004, "Au2": 0.002}}}, "ground_state": {"method": "r²SCAN", "program": "dft", "energy_above_hull_meV_per_atom": 4, "magnetic_order": "ferromagnetic", "kind_of_order_is_decided_in_this_method": false}, "notes_on_the_results": {"notes": ["Spin–orbit coupling is added to the collinear state by second variation. In r²SCAN the spin moments within atomic spheres are Hf −0.05, Ti 0.65 μB.", "The easy axis is c. Spins at right angles to it, along a, cost 0.347 meV per magnetic atom more, so K = 0.52 MJ/m³, to within about 0.03 from the k-points and how they are summed.", "In meV per magnetic atom, the energy along a less that along c is made of +0.355 from spin–orbit coupling in second variation with smearing, −0.004 from removing the smearing and −0.004 from the dipolar fields between the atoms (without a sample's shape). Half the change in each element's spin–orbit energy is Hf +0.023, Ti +0.019, Au +0.307. That splits what two elements cause together equally between them, and would add up to the first part if second order were exact.", "Orbital moments are means over a site's atoms, projected on orthogonalised (Löwdin) atomic orbitals, in second variation, and positive where parallel to the atom's spin.", "The anisotropy field 2|K|/M would be 18.4 T and the hardness 11.33, but no field, magnetic hardness or energy product is given as a value where μ₀M is under 0.2 T.", "The dipolar part is summed over the spin density of the run without spin–orbit coupling. It leaves out each atom's field on itself, taking an atom to be all the points that lie nearest to it. With touching spheres as the atoms, it would be −0.005 meV per magnetic atom, in place of −0.004.", "In its projected form, r²SCAN sees the spin density only along the direction that is being tested, so a tilt of the spins away from that direction has no exchange field.", "The finest k-mesh has 3,456 points. The directions' energies are summed on it by tetrahedra, which have no smearing but converge more slowly with the k-mesh. The density, the spin and orbital moments and the elements' shares have a Gaussian smearing of 0.1 eV. The PAW data and the cutoff, of 462 eV, are the defaults of the DFT code.", "The remaining notes are on the crystal's structure and ground state.", "The magnetic order is undecided, since the lowest states are too close to rank with confidence."]}, "run_times": {"this_property": ["r²SCAN single point (6 atoms, 432 k-points, spin-polarised): 20 s on 4 vCPUs (Intel Xeon).", "NumPy and SciPy, dipolar sum over the spin density: 4 s on 4 vCPUs (Intel Xeon).", "r²SCAN single point with force-theorem magnetic anisotropy, continued from the converged state (6 atoms, 432 k-points, 3,456-point k-mesh for the non-self-consistent bands, spin-polarised): 2.8 min on 4 vCPUs (Intel Xeon).", "Together these used 13 vCPU-minutes."]}}